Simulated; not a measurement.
{"formula": "Ce3Ga3Ge2O10S3", "space_group": "C2", "property": "the gap and the moments in HISS, a hybrid with two range separations", "method": {"name": "a middle-range hybrid, starting from the crystal as relaxed in r²SCAN", "program": "dft", "run_in": "HISS", "in_general": "HISS has exact exchange only at middle range (Lucero et al., 2012). Spin–orbit coupling and zero-point motion are left out. Allowing for those, in our tests it usually beat HSE06 in main-group semiconductors above 1.5 eV (tetrahedral ones mostly within 0.3), copper and silver halides, and wide-gap ionic crystals, though there it stays too narrow. Narrower gaps were too wide, and transition-metal oxides' by up to 3 eV. The DFT code gives the levels and the moments, and our own scripts find the band edges among them.", "caveats": ["The authors of HISS fitted its three parameters partly to the band gaps of a small set of solids, and this crystal may have been among them.", "The starting structure is from Yan et al., Dalton Transactions, 2025, doi:10.1039/d5dt01100k."]}, "notes": ["The DFT code calculated the crystal as relaxed in r²SCAN, with no atom moved and in its magnetic order, in HISS, which has exact exchange only at middle range, on PBE: at most 36%, where two electrons are 0.8 Å apart, and none where they meet or are far apart."], "structure": {"cell": {"a": 22.955, "b": 10.11, "c": 14.842, "beta": 130.25}, "sites": [["Ce", "4c", 0.0085, 0, 0.1332], ["Ce", "4c", 0.0139, 0.0047, 0.639], ["Ce", "4c", 0.1777, 0.4421, 0.8019], ["Ce", "4c", 0.1798, 0.4254, 0.3051], ["Ce", "4c", 0.1895, 0.4665, 0.5643], ["Ce", "4c", 0.1928, 0.4664, 0.0674], ["Ga", "2a", 0, 0.4446, 0], ["Ga", "2b", 0, 0.4416, 0.5], ["Ga", "4c", 0.0003, 0.4436, 0.2487], ["Ga", "4c", 0.0938, 0.7283, 0.5925], ["Ga", "4c", 0.0941, 0.7288, 0.3429], ["Ga", "4c", 0.0955, 0.7275, 0.0964], ["Ga", "4c", 0.0952, 0.7277, 0.8473], ["Ge", "4c", 0.1658, 0.1326, 0.4107], ["Ge", "4c", 0.1667, 0.1334, 0.6713], ["Ge", "4c", 0.1666, 0.1352, 0.1737], ["Ge", "4c", 0.1669, 0.1355, 0.9094], ["O", "2a", 0, 0.8078, 0], ["O", "2b", 0, 0.8125, 0.5], ["O", "4c", 0.0009, 0.8102, 0.7522], ["O", "4c", 0.0781, 0.0579, 0.3414], ["O", "4c", 0.0794, 0.0607, 0.5579], ["O", "4c", 0.0805, 0.0567, 0.068], ["O", "4c", 0.0815, 0.0588, 0.8514], ["O", "4c", 0.0873, 0.5451, 0.5848], ["O", "4c", 0.0878, 0.545, 0.8411], ["O", "4c", 0.0888, 0.5447, 0.0901], ["O", "4c", 0.0886, 0.5454, 0.3371], ["O", "4c", 0.163, 0.1106, 0.7867], ["O", "4c", 0.1704, 0.2991, 0.4438], ["O", "4c", 0.1718, 0.1554, 0.2977], ["O", "4c", 0.1716, 0.3013, 0.1498], ["O", "4c", 0.1731, 0.3026, 0.661], ["O", "4c", 0.1729, 0.3041, 0.9336], ["O", "4c", 0.2461, 0.0367, 0.512], ["O", "4c", 0.248, 0.0419, 0.7281], ["O", "4c", 0.2478, 0.0428, 0.233], ["O", "4c", 0.2485, 0.0455, 0.0157], ["S", "4c", 0.0081, 0.3158, 0.1323], ["S", "4c", 0.0097, 0.3175, 0.6356], ["S", "4c", 0.1537, 0.8087, 0.2788], ["S", "4c", 0.1552, 0.7939, 0.7801], ["S", "4c", 0.16, 0.7824, 0.5341], ["S", "4c", 0.1638, 0.7797, 0.0399]], "relaxed_in": "r²SCAN", "starting_structure": "a measured one, from a paper's table"}, "values": {"band_gap_by_HISS_in_eV": 4.52, "excess_of_the_least_direct_gap_over_the_band_gap_by_HISS_in_eV": 0}, "notes_on_the_results": {"notes": ["Band gap (HISS): 4.52 eV, direct, at Γ. Both edges belong to the majority spin. r²SCAN's own gap is 0.77 eV, and direct, at a point near k = (0.83, 0, 0). Here k is in the reciprocal axes of the conventional cell.", "Moments in HISS: Ce1 0.94 (0.93 before), Ce2 0.94 (0.94 before), Ce4 0.94 (0.94 before), Ce3 0.94 (0.94 before), Ce5 0.94 (0.93 before), Ce6 0.94 (0.93 before) μB, with a net moment of 3.00 μB per formula unit."]}, "run_times": {"this_calculation": ["HISS single point with band energies, with its SCF unconverged (84 atoms, 4 k-points, bands at 2 k-points, spin-polarised): 6.5 min on 32 vCPUs (AMD EPYC).", "HISS single point with band energies (84 atoms, 4 k-points, bands at 2 k-points, spin-polarised): 4.7 h on 32 vCPUs (Intel Xeon).", "Together these used 155 vCPU-hours."]}}